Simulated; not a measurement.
{"reaction": "[VO(H₂O)₅]²⁺ + SO₄²⁻ ⇌ [VO(SO₄)(H₂O)₄] + H₂O", "what": "Binding of SO₄²⁻, to give V(IV) with 1 × sulfate, at a net charge of 0", "ligand": {"name": "sulfate", "as_a_neutral_molecule": "H₂SO₄", "SMILES_without_its_movable_protons,_and_with_its_donors_numbered": "[O-:1]S([O-:2])(=[O:3])=[O:4]"}, "about": "An equilibrium in water at 25 °C and infinite dilution, of the sort that decides what wet etches, cleans and polishes dissolve and keep in solution. A complex here has one central atom, and is given in its lowest form found, with whatever number of bound waters that has. Ions and ligands are crossed to fill series, so many of these species would really precipitate, polymerise or react further, or form too slowly to be seen, and none of that is considered.", "series": ["Binding of SO₄²⁻, to give M(IV) with 1 × sulfate, at a net charge of 0", "Binding of L, with a charge of −2, to give V(IV) with 1 × L, at a net charge of 0", "Binding of SO₄²⁻, to give V(IV) with n × sulfate, at a net charge of +2 − 2n"], "method": {"solvent": "There are two models of the water, both inside a continuum. The fuller one gives each solute 12 explicit outer waters, beyond any that are bound to its centre. The other has no outer waters. The continuum has no hydrogen bonds, and hydrates small or highly charged ions too weakly, so without outer waters a reaction that neutralises charge is often too favourable by many powers of ten.", "structures": "The learned potential OrbMol-v2, with a cheap continuum and corrections from DFT, searched the number of bound waters, the donors, the protons' places, the shape and the conformation. The lowest forms were then relaxed in B3LYP-D4 by PySCF, in C-PCM water with SMD's radii, with def2-SVP on H to F, def2-TZVP on heavier atoms (less the main groups' f functions), and diffuse functions on N, chalcogens and halogens. They were ranked by their free energy in ωB97M-V, the main method, less 8 kJ/mol for each bound water, which is our estimate of its gain from outer waters. The lowest was given outer waters, as were any close second and any likely form with one or two more bound waters, which may last only among outer ones. The lowest of those was then taken, by that method and the potential's vibrations, or by DFT's own where those were in doubt. It's used in every method. The model with no outer waters uses the form from which that cluster was begun, which needn't be its own lowest. Except under its clusters, a species is described below as it is with no outer waters.", "outer_waters": "The learned potential searched about 250 arrangements of the outer waters on that form, and B3LYP-D4 relaxed the whole of the likeliest cluster in which the solute keeps its protons and ligands. Its vibrations are from one-sided differences of DFT's forces, less the potential's estimate of their anharmonic error. A solute X has the chemical potential of X(H₂O)₁₂, less that of (H₂O)₁₂ at a twelfth of the liquid's concentration. One minimum so stands for the liquid's many arrangements. Bound waters may come off as it relaxes, which leaves more than 12 outer ones, and those further ones are subtracted at water's own chemical potential. The solute's conformation isn't searched again among the waters, so it may keep an inner hydrogen bond that they would really open. A free ligand, or an ion with only water's ligands, usually has the mean of two or three independent searches. Any CCSD(T) value with outer waters is ωB97M-V's, plus what CCSD(T) changes in the reaction without them, in which each proton is for this counted as H₃O⁺ less H₂O. There is none if a species has another form among the waters.", "free_energies": "All methods share the terms for nuclear motion: a rigid rotor with B3LYP-D4's unscaled harmonic vibrations, from differences of its forces, with Grimme's free-rotor entropy for modes under about 100 cm⁻¹. Small imaginary wavenumbers, which waters' nearly free turns often give, count as real. The terms include the spin's multiplicity and the symmetry number, which for a complex and its clusters is that of its donors on the nearest ideal polyhedron, halved if it's chiral and its ligand isn't. A linear complex has the whole molecule's, if that is larger. Other forms, conformers and orbital degeneracy aren't counted. Solutes are at 1 mol/L, and water is the pure liquid.", "energies": "Final energies are single points by PySCF, in the def2-TZVPD basis with density fitting, in SMD's continuum of water at 25 °C, with SMD18's radii for Br and I and at least 2 Å for each metal. Elements past Kr have def2's scalar-relativistic core potentials, and there is no other relativity, no spin–orbit coupling and no counterpoise correction. The second continuum is C-PCM, with 1.2 times the van der Waals radii (1.32 Å for H, and at least 2.4 Å for metals) and no surface tensions. The values in a vacuum are on the same structures. There most ions with two or more negative charges don't bind their last electrons, which only the basis holds in. Open shells are unrestricted. Several fillings of the centre's open shell were tried where its levels lie close.", "water": "With outer waters, a water molecule's chemical potential is the step from (H₂O)₁₂ to (H₂O)₁₃, by the means of about 16 searches of each. Without them, it's that of one molecule in the continuum, at 55.34 mol/L.", "properties": "Charges, spins and Wiberg's bond orders are of ωB97M-V's orbitals in SMD, in intrinsic atomic orbitals that are built on the free atoms' Hartree–Fock orbitals. The frontier levels are that calculation's too, where the lowest empty one is often a diffuse state, and the dipole is about the centre of mass.", "tests": "Of 464 species that were searched again with twice the starts, 13 came out over 14 kJ/mol lower with outer waters, which is 2.5 powers of ten in a constant, and 13 as much higher. The largest fall was 25 kJ/mol. Of 925 searches of outer waters on ions that had several, 1 ended over 25 kJ/mol above their middle one, or the lower of two. Such a stray is left out, but wouldn't be noticed in a complex with a ligand, which nearly always has only one. In 189 reactions with no outer waters, ωB97M-V/def2-QZVPPD was 2.9 kJ/mol from the main method on average (4.2% of their free energies' mean size). In 189 reactions with no outer waters, ωB97M-V by Psi4 was 0.9 kJ/mol from the main method on average (1.3% of their free energies' mean size).", "runs": "The runs below include those on rival forms, whose warnings needn't apply to the forms that are used."}, "doubts": ["Some of these results are doubtful; see the notes after them."], "results": [{"model": "with 12 outer waters", "equation": "[VO(H₂O)₅]²⁺ + SO₄²⁻ ⇌ [VO(SO₄)(H₂O)₄] + H₂O", "known_error": "Against 553 binding constants that were measured, or follow from measured constants, ωB97M-V's values with 12 outer waters were 2.5 powers of ten off on average (50% of their mean size), with a mean error of +1.8. The other methods' average misses were: PBE0-D3(BJ) 3.3, r²SCAN-D4 2.9, CCSD(T) 2.5 (on 131). Between like-charged cases that differ only in the ion or the ligand, the 2741 changes were off by 67% of their measured mean size, and 92% of the 1754 of a power of ten or more had the right sign. Within one oxidation state, the 2708 changes were off by 67% of their measured mean size, and 92% of the 1736 of a power of ten or more had the right sign. The check of ωB97M-V, whose marks were 2 powers of ten, 50% and 85%, was missed. For the 270 with a ligand that we class, like this one, as binding by one donor, the mean error was +0.3, with a standard deviation of 1.9. For the 77 with this case's charges, the mean error was +2.1, with a standard deviation of 2.1. For the 6 with this ion, the mean error was +0.5, with a standard deviation of 1.4. For the 24 with this ligand, the mean error was +0.9, with a standard deviation of 1.7.", "scatter": "Independent searches of one solute's outer waters scatter by about 6 kJ/mol, which here is a standard deviation of about 1.3 in the value.", "log₁₀ K of binding": {"ωB97M-V": 3.3, "PBE0-D3(BJ)": 4.3, "r²SCAN-D4": 4.2}, "agreement": "The 3 methods agree in sign, and span 1.0, or 30% of ωB97M-V's value. They share the structures and the model of the water, whose errors aren't in that spread."}, {"model": "with no outer waters", "equation": "[VO(H₂O)₅]²⁺ + SO₄²⁻ ⇌ [VO(SO₄)(H₂O)₄] + H₂O", "known_error": "Against 553 binding constants that were measured, or follow from measured constants, ωB97M-V's values with no outer waters were 9.3 powers of ten off on average (185% of their mean size), with a mean error of +9.3. The other methods' average misses were: PBE0-D3(BJ) 10.0, r²SCAN-D4 10.1, LC-ωPBE-D3(BJ) 10.4, CCSD(T) 9.1 (on 188). Between like-charged cases that differ only in the ion or the ligand, the 2741 changes were off by 121% of their measured mean size, and 93% of the 1754 of a power of ten or more had the right sign. Within one oxidation state, the 2708 changes were off by 120% of their measured mean size, and 93% of the 1736 of a power of ten or more had the right sign. The check of ωB97M-V, whose marks were 2 powers of ten, 50% and 85%, was missed. For the 270 with a ligand that we class, like this one, as binding by one donor, the mean error was +6.9, with a standard deviation of 5.1. For the 77 with this case's charges, the mean error was +10.2, with a standard deviation of 3.4. For the 6 with this ion, the mean error was +13.8, with a standard deviation of 3.5. For the 24 with this ligand, the mean error was +8.6, with a standard deviation of 3.5.", "log₁₀ K of binding": {"ωB97M-V": 14.6, "PBE0-D3(BJ)": 16.2, "r²SCAN-D4": 17.0, "LC-ωPBE-D3(BJ)": 14.7}, "agreement": "The 4 methods agree in sign, and span 2.4, or 16% of ωB97M-V's value. They share the structures and the model of the water, whose errors aren't in that spread.", "in_another_continuum": {"ωB97M-V in C-PCM": 23.8}}], "free_energy's_parts_kJ_per_mol": {"ωB97M-V energy in a vacuum": -1753.4, "ωB97M-V SMD solvation": 1650.9, "B3LYP-D4 nuclear motion, with spin and symmetry": 18.9, "total with no outer waters": -83.6, "ωB97M-V change to the model with outer waters": 64.9, "total with 12 outer waters": -18.7}, "species": [{"species": "[VO(H₂O)₅]²⁺", "spin": "doublet", "spins_tried": ["doublet"], "ωB97M-V_⟨S²⟩": 0.769, "coordination_number": 6, "shape": "octahedral", "opposite_each_other": ["H₂O and H₂O", "H₂O and H₂O", "H₂O and O"], "bonds_to_the_centre": [{"donor": "O", "B3LYP-D4_lengths_Å": [1.573], "ωB97M-V_bond_orders": [2.19]}, {"donor": "H₂O", "B3LYP-D4_lengths_Å": [2.045, 2.05, 2.056, 2.06, 2.234], "ωB97M-V_bond_orders": [0.35, 0.34, 0.34, 0.34, 0.18]}], "ωB97M-V_charges_e": {"V": 1.46, "H₂O, on average": 0.19, "O": -0.43}, "ωB97M-V_spin_on_the_centre": 1.16, "most_positive_proton": {"on": "O", "ωB97M-V_charge_e": 0.454, "B3LYP-D4_bond_length_Å": 0.973}, "ωB97M-V_levels_eV": {"highest filled": -10.952, "lowest empty": -0.241}, "ωB97M-V_dipole_D": 12.25, "ωB97M-V_SMD_solvation_energy_kJ_per_mol": -1002.0, "B3LYP-D4_zero_point_energy_kJ_per_mol": 335.9, "symmetry_number": 4, "searched": {"relaxations by the learned potential": 396, "constitutions ranked by DFT": 13, "forms that DFT began to relax": 12}, "other_forms": [{"form": "[VO(H₂O)₄]²⁺", "spin": "doublet", "shape": "square pyramidal", "donors": {"H₂O": 4, "O": 1}, "free_energy_above_it_with_no_outer_waters_kJ_per_mol": {"ωB97M-V": 27.4, "PBE0-D3(BJ)": 23.2, "r²SCAN-D4": 28.2, "LC-ωPBE-D3(BJ)": 22.7}}], "its_clusters_with_outer_waters": [{"hydrogen_bonds_given_to_the_outer_waters": 10, "hydrogen_bonds_taken_from_them": 0, "ωB97M-V_charge_on_them_e": 0.78, "B3LYP-D4_bonds_to_the_centre_Å": {"O": [1.588], "H₂O": [2.02, 2.03, 2.058, 2.071, 2.228]}, "ωB97M-V_chemical_potential_less_that_with_no_outer_waters_kJ_per_mol": -55.7}, {"hydrogen_bonds_given_to_the_outer_waters": 9, "hydrogen_bonds_taken_from_them": 1, "ωB97M-V_charge_on_them_e": 0.7, "B3LYP-D4_bonds_to_the_centre_Å": {"O": [1.583], "H₂O": [2.028, 2.031, 2.039, 2.042, 2.388]}, "ωB97M-V_chemical_potential_less_that_with_no_outer_waters_kJ_per_mol": -37.8}, {"hydrogen_bonds_given_to_the_outer_waters": 10, "hydrogen_bonds_taken_from_them": 2, "ωB97M-V_charge_on_them_e": 0.74, "B3LYP-D4_bonds_to_the_centre_Å": {"O": [1.584], "H₂O": [2.012, 2.02, 2.05, 2.074, 2.325]}, "ωB97M-V_chemical_potential_less_that_with_no_outer_waters_kJ_per_mol": -48.5}]}, {"species": "SO₄²⁻", "spin": "singlet", "ωB97M-V_most_negative_donor's_charge_e": -1.14, "ωB97M-V_levels_eV": {"highest filled": -9.054, "lowest empty": 1.174}, "ωB97M-V_dipole_D": 0.01, "ωB97M-V_SMD_solvation_energy_kJ_per_mol": -984.4, "B3LYP-D4_zero_point_energy_kJ_per_mol": 39.5, "symmetry_number": 12, "searched": {"relaxations by the learned potential": 176, "constitutions ranked by DFT": 1, "forms that DFT began to relax": 1}, "its_clusters_with_outer_waters": [{"hydrogen_bonds_given_to_the_outer_waters": 0, "hydrogen_bonds_taken_from_them": 10, "ωB97M-V_charge_on_them_e": -0.57, "ωB97M-V_chemical_potential_less_that_with_no_outer_waters_kJ_per_mol": -30.4}, {"hydrogen_bonds_given_to_the_outer_waters": 0, "hydrogen_bonds_taken_from_them": 9, "ωB97M-V_charge_on_them_e": -0.55, "ωB97M-V_chemical_potential_less_that_with_no_outer_waters_kJ_per_mol": -24.2}, {"hydrogen_bonds_given_to_the_outer_waters": 0, "hydrogen_bonds_taken_from_them": 10, "ωB97M-V_charge_on_them_e": -0.57, "ωB97M-V_chemical_potential_less_that_with_no_outer_waters_kJ_per_mol": -30.1}]}, {"species": "[VO(SO₄)(H₂O)₄]", "spin": "doublet", "spins_tried": ["doublet"], "ωB97M-V_⟨S²⟩": 0.767, "coordination_number": 6, "shape": "distorted octahedral", "opposite_each_other": ["H₂O and H₂O", "H₂O and O", "H₂O and sulfuryl O of SO₄"], "bonds_to_the_centre": [{"donor": "sulfuryl O of SO₄", "B3LYP-D4_lengths_Å": [1.957], "ωB97M-V_bond_orders": [0.49]}, {"donor": "O", "B3LYP-D4_lengths_Å": [1.584], "ωB97M-V_bond_orders": [2.11]}, {"donor": "H₂O", "B3LYP-D4_lengths_Å": [2.04, 2.091, 2.093, 2.256], "ωB97M-V_bond_orders": [0.37, 0.3, 0.31, 0.17]}], "ωB97M-V_charges_e": {"V": 1.43, "SO₄": -1.49, "H₂O, on average": 0.14, "O": -0.5}, "ωB97M-V_spin_on_the_centre": 1.13, "most_positive_proton": {"on": "O", "ωB97M-V_charge_e": 0.449, "B3LYP-D4_bond_length_Å": 0.972}, "ωB97M-V_levels_eV": {"highest filled": -10.035, "lowest empty": 0.159}, "ωB97M-V_dipole_D": 25.62, "ωB97M-V_SMD_solvation_energy_kJ_per_mol": -304.6, "B3LYP-D4_zero_point_energy_kJ_per_mol": 319.1, "symmetry_number": 1, "searched": {"relaxations by the learned potential": 220, "constitutions ranked by DFT": 25, "forms that DFT began to relax": 9}, "other_forms": [{"form": "[VO(SO₄)(H₂O)₃]", "spin": "doublet", "shape": "octahedral", "donors": {"sulfuryl O of SO₄": 2, "O": 1, "H₂O": 3}, "free_energy_above_it_with_no_outer_waters_kJ_per_mol": {"ωB97M-V": 0.7, "PBE0-D3(BJ)": 1.8, "r²SCAN-D4": 2.0, "LC-ωPBE-D3(BJ)": -1.2}}, {"form": "[VO(SO₄)(H₂O)₂]", "spin": "doublet", "shape": "square pyramidal", "donors": {"sulfuryl O of SO₄": 2, "O": 1, "H₂O": 2}, "free_energy_above_it_with_no_outer_waters_kJ_per_mol": {"ωB97M-V": 2.7, "PBE0-D3(BJ)": -2.2, "r²SCAN-D4": 3.7, "LC-ωPBE-D3(BJ)": -3.8}}], "B3LYP-D4_harmonic_wavenumbers_cm⁻¹": "40 46 97 109 126 140 157 167 185 210 215 225 257 266 273 288 336 356 382 393 431 444 465 469 497 556 569 587 629 676 681 688 832 878 971 991 1043 1088 1180 1577 1579 1594 1595 3077 3350 3726 3730 3774 3802 3802 3803", "B3LYP-D4_atoms_Å": "V 0.000 0.000 0.000; O 0.068 -1.834 0.680; S 1.029 -2.558 1.649; O 0.450 -3.860 1.941; O 1.136 -1.705 2.859; O 2.331 -2.652 0.959; O 0.766 0.637 1.780; O 2.124 -0.460 -0.605; O -1.514 0.432 0.174; O -0.286 -0.821 -1.904; O 0.649 1.811 -0.819; H 0.994 -0.143 2.371; H 1.541 1.222 1.744; H 2.428 -1.264 -0.113; H 2.795 0.225 -0.452; H -0.815 -0.291 -2.524; H 0.542 -1.036 -2.368; H 1.075 1.772 -1.692; H -0.032 2.502 -0.882", "its_clusters_with_outer_waters": [{"hydrogen_bonds_given_to_the_outer_waters": 6, "hydrogen_bonds_taken_from_them": 6, "ωB97M-V_charge_on_them_e": 0.26, "B3LYP-D4_bonds_to_the_centre_Å": {"sulfuryl O of SO₄": [2.003], "O": [1.587], "H₂O": [2.044, 2.062, 2.098, 2.211]}, "ωB97M-V_chemical_potential_less_that_with_no_outer_waters_kJ_per_mol": -19.7}], "the_first_cluster's_B3LYP-D4_atoms_Å": "V 0.000 0.000 0.000; O 0.037 -1.906 0.612; S 0.730 -2.517 1.843; O 0.299 -3.912 1.931; O 0.345 -1.725 3.021; O 2.193 -2.419 1.598; O 0.925 0.621 1.778; O 2.051 -0.584 -0.582; O -1.421 0.522 0.478; O -0.651 -0.694 -1.808; O 0.624 1.719 -0.953; H 0.636 -0.001 2.489; H 1.925 0.576 1.815; H 2.371 -1.285 0.017; H 2.778 0.087 -0.649; H -1.310 -0.067 -2.229; H 0.035 -0.906 -2.494; H 1.119 1.545 -1.806; H -0.142 2.327 -1.185; O 0.434 3.354 2.305; H 0.481 2.376 2.251; H 1.163 3.624 1.709; O 1.127 -3.495 -1.768; H 1.971 -3.747 -1.324; H 0.641 -2.999 -1.083; O 2.466 3.391 0.288; H 1.767 2.860 -0.159; H 2.539 4.203 -0.235; O 1.293 -1.467 -3.530; H 0.977 -1.769 -4.395; H 1.360 -2.280 -2.958; O -1.945 3.924 1.086; H -1.082 3.760 1.549; H -2.158 4.853 1.261; O 3.947 1.309 -1.011; H 3.619 2.086 -0.511; H 3.522 1.399 -1.889; O 3.516 0.113 2.122; H 4.045 0.307 1.332; H 3.305 -0.840 2.051; O -2.434 1.027 -2.735; H -2.416 1.182 -3.692; H -2.163 1.883 -2.326; O 3.384 -4.094 -0.265; H 4.194 -3.655 -0.568; H 3.046 -3.526 0.464; O 2.073 1.171 -3.130; H 1.868 0.231 -3.344; H 1.908 1.673 -3.943; O -1.442 3.269 -1.456; H -1.689 3.577 -0.538; H -1.248 4.069 -1.968; O -2.196 -4.512 3.052; H -2.573 -5.201 2.485; H -1.329 -4.304 2.642"}], "notes_on_the_results": {"doubts": ["[VO(H₂O)₅]²⁺: In a cluster with outer waters: It has an imaginary wavenumber of 115i cm⁻¹, which was counted as real, so it may not be a minimum."]}, "run_times": ["a search by a learned potential (OrbMol-v2, with a cheap continuum), with single points by B3LYP-D4 in C-PCM water in PySCF, 4 runs (3 to 20 atoms): 18 to 168 s each on 8 vCPUs (AMD EPYC, Intel Xeon).", "relaxation of the likeliest forms by B3LYP-D4 in C-PCM water, in PySCF, 3 runs (17 atoms): 170 to 589 s each on 8 vCPUs (AMD EPYC).", "a search by a learned potential (OrbMol-v2, with a cheap continuum), with single points and forces by B3LYP-D4 in C-PCM water in PySCF (17 atoms): 227 s on 8 vCPUs (AMD EPYC).", "relaxation of the likeliest forms by B3LYP-D4 in C-PCM water, in PySCF, 2 runs (3 to 5 atoms): 17 to 28 s each on 4 vCPUs (AMD EPYC).", "vibrations by B3LYP-D4 in C-PCM water, in PySCF, 2 runs (3 to 5 atoms): 5 to 33 s each on 4 vCPUs (AMD EPYC).", "def2-TZVPD single points in PySCF, in four functionals in SMD water, and in ωB97M-V also in C-PCM and a vacuum, 11 runs (3 to 19 atoms): 11 to 1,293 s each on 4 vCPUs (AMD EPYC).", "vibrations by B3LYP-D4 in C-PCM water, in PySCF, 6 runs (13 to 19 atoms): 173 to 650 s each on 16 vCPUs (AMD EPYC, Intel Xeon).", "a search of outer waters by a learned potential (OrbMol-v2, with a cheap continuum), 7 runs (41 to 55 atoms): 677 to 1,381 s each on 32 vCPUs (AMD EPYC).", "relaxation with outer waters by B3LYP-D4 in C-PCM water, in PySCF, 6 runs (41 to 53 atoms): 546 to 2,000 s each on 16 vCPUs (AMD EPYC, Intel Xeon).", "vibrations with outer waters by B3LYP-D4 in C-PCM water, in PySCF, 16 runs (41 to 55 atoms): 1,433 to 2,494 s each on 32 vCPUs (AMD EPYC, Intel Xeon).", "def2-TZVPD single points in PySCF, in three functionals in SMD water, 6 runs (41 to 53 atoms): 486 to 1,956 s each on 16 vCPUs (AMD EPYC, Intel Xeon).", "a search by a learned potential (OrbMol-v2, with a cheap continuum), with single points and forces by B3LYP-D4 in C-PCM water in PySCF (19 atoms): 624 s on 16 vCPUs (AMD EPYC).", "relaxation of the likeliest forms by B3LYP-D4 in C-PCM water, in PySCF (19 atoms): 908 s on 16 vCPUs (AMD EPYC).", "relaxation with outer waters by B3LYP-D4 in C-PCM water, in PySCF (55 atoms): 1,291 s on 32 vCPUs (AMD EPYC).", "def2-TZVPD single points in PySCF, in three functionals in SMD water (55 atoms): 1,358 s on 32 vCPUs (Intel Xeon)."]}